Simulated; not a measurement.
{"formula": "Cs2PtSb2", "space_group": "Cmcm", "property": "large polarons", "method": {"name": "r²SCAN+rVV10, by Fröhlich's model and Feynman's solution of it, from the band masses, the Born charges and the vibrations at Γ, with the response to a field in r²SCAN", "program": "dft", "known_error": "In our tests on six simple semiconductors and halides, the electrons' coupling lay within 20% of the value that follows from measurements in five (listed by Devreese, arXiv:cond-mat/0004497) and was half of it in CuCl (whose measured phonon we took from memory), and holes, edges of d or f bands and compounds of Pb, Bi or Po weren't tested."}, "notes": ["Spin–orbit coupling is left out. Where an edge is made of the levels of Pt or Sb, other than s levels, it can change that carrier's mass severalfold, and the other values change with the mass.", "Masses are in electron masses, at the polar phonons' energy from each band edge, and α is the Fröhlich coupling. The model leaves out short-range forces, which can trap a carrier whatever its α.", "Here k is in the reciprocal vectors of the cell that is given.", "The remaining notes are on the crystal's structure and ground state.", "Without spin–orbit coupling, a narrow gap in r²SCAN+rVV10 of a compound of Sb, Te, Hg or Tl can be too wide as well as too narrow."], "caution": "Some of these results are doubtful; see the notes after them.", "structure": {"cell": {"a": 7.438, "b": 15.009, "c": 6.873}, "sites": [["Cs", "4c", 0, 0.1972, 0.25], ["Cs", "4c", 0, 0.6042, 0.25], ["Pt", "4a", 0, 0, 0], ["Sb", "8g", 0.1884, 0.9015, 0.25]], "relaxed_in": "r²SCAN+rVV10", "starting_structure": "a calculated one from the Materials Project"}, "values": {"electron_frohlich_coupling": null, "electron_polaron_binding_meV": null, "electron_polaron_mass_m_e": null, "hole_frohlich_coupling": null, "hole_polaron_binding_meV": null, "hole_polaron_mass_m_e": null, "mean_longitudinal_polar_phonon_meV": null}, "ground_state": {"method": "r²SCAN+rVV10", "program": "dft", "energy_above_hull_meV_per_atom": 0, "magnetic_order": "none"}, "notes_on_the_results": {"notes": ["A polar vibration is so soft that the coupling depends on small errors in the forces. The lowest polar one lies at 27 cm⁻¹, and its kinetic energy is 43% Pt, 31% Cs and 26% Sb. Adding (2.5 meV)² to the square of each vibration's energy changes the coupling by more than our limit of 8%.", "ε∞ is 8.26 and ε₀ is 12.7, and 1/ε∞ − 1/ε₀, as a mean over directions, is 0.0427. The longitudinal polar modes that screen most lie between 5 and 15 meV. One mean stands for them only roughly. Of all this, only ε∞ counts as a value.", "Electrons, at a point near k = (0.54, 0.02, 0.34): the conductivity mass is 0.51, and α uses ⟨√m⟩² = 0.53. Summed over the polar modes, α is 1.25, and with a mean phonon of 9 meV the length √(ħ/2mω) is 28.7 Å. The polaron is bound by 11.0 meV, and its mass is 0.65. None of these numbers for the electrons counts as a value, since they rest on that soft vibration.", "Holes, at a point near k = (0.03, 0.06, 0.46): the conductivity mass is 1.6, and α uses ⟨√m⟩² = 2.1, over 2 bands. Summed over the polar modes, α is 2.49, and with a mean phonon of 9 meV the length √(ħ/2mω) is 14.3 Å. The polaron is bound by 22.9 meV, and its mass is 3.3. With the band's anisotropy, the coupling is taken to add to the polaron's mass as α = 3.31 would in a round band. The bands' mixing, which is left out, would make the polaron heavier. By direction and band, the masses run from about 0.56 to 15 or more, so one mass stands for them only roughly. None of these numbers for the holes counts as a value, since they rest on that soft vibration, and since in r²SCAN+rVV10 another valley at a point near k = (0.47, 0, 0), or a flat stretch of the band, lies within 0.05 eV of their edge, and the model leaves that out.", "The lowest vibration at Γ, at 18 cm⁻¹, is too near zero to tell whether the crystal would distort.", "With so narrow a calculated gap, ε∞ and a light band's mass can be far off, and the polarons' values with them."]}, "run_times": {"this_property": ["r²SCAN+rVV10 finite-difference Γ-point phonons with their ground state (10 atoms, 72 k-points): 67 s on 16 vCPUs (AMD EPYC).", "r²SCAN DFPT permittivity and Born charges with their ground state (10 atoms, 72 k-points, 252-point k-mesh for the density and further k-points of its own for the field's response): 3.1 min on 16 vCPUs (AMD EPYC).", "r²SCAN+rVV10 single point with band energies, 4 runs (10 atoms, 72 k-points): from 8 s (bands at 30 k-points) to 27 s (bands at 393 k-points) on 16 vCPUs (AMD EPYC), summing to 69 s.", "r²SCAN+rVV10 single point with band energies, 4 runs (10 atoms, 72 k-points): from 12 s (bands at 1 k-point) to 20 s (bands at 17 k-points) on 4 vCPUs (AMD EPYC), summing to 63 s.", "Together these used 90 vCPU-minutes."]}}